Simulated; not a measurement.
{"formula": "Zr3O3N2", "space_group": "Cm", "property": "point defect", "of": {"defect": "S on N's site", "site": ["N", "2a", 0.0934, 0, 0.1785]}, "method": {"name": "r²SCAN supercell at one k-point, searched from several starting structures in PBEsol, relaxed in VASP, given its energies by single points in our DFT code, corrected for its size, and set against HSE06's band edges", "program": "VASP 6.6.1 for the supercells' structures, with our DFT code for their energies, our DFT code for the band edges and the permittivity, and pydefect 0.10.1 for the correction", "known_error": "Twenty donors' levels were 0.15 eV from measured ones on average, but the seven deeper than 0.1 eV were 0.4 off and the worst 1.4; formation energies were 0.5 eV off for Schottky and Frenkel pairs, nearly all in halides, and a like calculation of neutral oxygen vacancies was 0.8 eV off. All those tests but the oxygen vacancies' had VASP's energies for the supercells, and not our DFT code's. The cells weren't relaxed again in our DFT code, which would usually change the energies only slightly."}, "notes": ["The remaining notes are on the crystal's structure and ground state.", "The gap in r²SCAN is typically 20 to 30% too narrow, by our tests."], "caution": "Some of these results are doubtful; see the notes after them.", "structure": {"cell": {"a": 10.599, "b": 4.053, "c": 10.655, "beta": 90.39}, "sites": [["Zr", "2a", 0, 0, 0], ["Zr", "2a", 0.0025, 0, 0.3707], ["Zr", "2a", 0.0473, 0, 0.6823], ["Zr", "2a", 0.665, 0, 0.1903], ["Zr", "2a", 0.7147, 0, 0.4939], ["Zr", "2a", 0.7173, 0, 0.8711], ["O", "2a", 0.5504, 0, 0.0058], ["O", "2a", 0.6104, 0, 0.6866], ["O", "2a", 0.8093, 0, 0.046], ["O", "2a", 0.8124, 0, 0.3187], ["O", "2a", 0.8975, 0, 0.8155], ["O", "2a", 0.9018, 0, 0.5503], ["N", "2a", 0.0934, 0, 0.1785], ["N", "2a", 0.1531, 0, 0.8607], ["N", "2a", 0.1578, 0, 0.516], ["N", "2a", 0.5596, 0, 0.3595]], "relaxed_in": "r²SCAN", "starting_structure": "a calculated one from the Materials Project"}, "values": {"host_band_gap_eV": 3.88, "stable_charges": [1, 0], "further_charges_may_be_stable": true, "transition_levels": [{"charges": "+1/0", "above_valence_band_eV": null, "below_conduction_band_eV": null}], "formation_energy_with_fermi_level_at_valence_band_top_eV": {"+1": -0.24, "0": null}, "formation_energy_with_fermi_level_in_mid_gap_eV": 1.7, "growth_for_these_energies": {"favours_the_defect": "most", "chemical_potentials_from_elements_at_0_K_eV": {"S": -2.1, "N": -1.1}, "in_equilibrium_with": ["solid ZrO₂ from the Materials Project", "solid Zr₂ON₂ from the Materials Project", "solid ZrN from our own calculations", "solid Zr₂N₂S from the Materials Project"]}, "unpaired_electrons": {"+1": 0, "0": 1}}, "ground_state": {"method": "r²SCAN", "program": "our DFT code", "energy_above_hull_meV_per_atom": 3, "magnetic_order": "none"}, "notes_on_the_results": {"notes": ["Charges from +1 to −1 were calculated, in a supercell of 80 atoms whose images lie 10.6 Å apart. There, at one mean-value k-point, away from Γ, VASP relaxed twelve defect structures with PBEsol, and then, with r²SCAN, the best at each charge that the defect held. A relaxation stops, often at its first step in the second functional, once it is predicted to gain under 4 meV more in the first or 8 meV in the second, and that gain is counted. One that runs out of steps may have up to 50 meV left. The size correction (after Kumagai and Oba) uses a static permittivity of 13 to 25 by axis. Of three sites it is on the one that is lowest at a charge of +1, by 0.08 and 0.45 eV in PBEsol. Its other charges were started only there, and on another site its levels may differ. Of the four sites that N has, only three were calculated.", "Aligned by the mean electrostatic potential, HSE06's valence-band top lies 0.50 eV below r²SCAN's, and its conduction-band bottom 0.30 eV above r²SCAN's, whose gap is 3.08 eV with the supercell's settings. Unless it is said below, a deep level stays put while those edges move, so its depth changes by that edge's shift.", "The formation energies and levels are from single points in our DFT code with r²SCAN, at the same k-point, on the structures that VASP relaxed: the perfect cell's and the defect's at a charge of +1, and also as the trapped electron distorts it. The elements' energies are our DFT code's too, as the chemical potentials are. The structures, the spins, the orbitals that decide which states count and the relaxation that follows a capture are VASP's. So are r²SCAN's own gap and band edges above.", "It isn't known whether the defect can turn negative.", "At a charge of +1, it has 4 Zr at 2.43 to 2.61 Å, 2 O at 2.89 Å and 2 N at 2.96 Å, where N had 4 Zr at 2.14 to 2.27 Å, 2 O at 2.77 Å and 2 N at 2.82 Å, and lies 0.5 Å off the site. At a charge of 0 the defect has the localised electron. 34% of its orbital is on one Zr, with 29% in all on two more Zr nearby. The first Zr's 4 bonds to O, of 2.08 to 2.13 Å, lengthen by 0.03 Å, its bond to N, of 2.14 Å, lengthens by 0.03 Å, and its bond to S, of 2.54 Å, lengthens by 0.02 Å.", "These energies put the crystal 3 meV per atom above its competing phases of other formulas, which is within the functional's error, so it is taken as level with them, which narrows the chemical potentials' range or fixes them.", "The following capture's numbers are only for information, and aren't settled, since the energy of one of its two charges isn't. At a charge of 0 the defect can capture a hole from the valence-band top, which frees 3.64 eV. The atoms then move, by 1.3 amu^½ Å in mass-weighted distance, and give 0.46 eV to phonons, so the emission peaks at 3.18 eV. Of that relaxation, 0.21 eV is the correction for the cell's size, mostly for the ions' polarisation beyond it. The motion and its forces are only those within the cell. By the forces that set off that motion, the phonons' mean energy is 73 meV, and so the Huang–Rhys factor is 6.3. That makes the band 0.43 eV wide at half its height in the cold, and 0.46 eV at 300 K. The two states' parabolas cross 5.5 eV up, which is the classical barrier to capture without light. Any error in HSE06's gap passes into these energies.", "At a charge of −1 the extra electrons spread widely from each of the search's usual starting structures that settled in PBEsol, whose conduction band lies too low. So four distorted starting structures were relaxed again at a k-point where that band lies 0.09 eV higher. None gave a settled structure with those electrons localised in the gap. A DX centre isn't ruled out.", "At a charge of 0 the electron is loosely trapped. In our tests such ones came out up to 1.1 eV deeper than in HSE06, so that charge's energy and levels aren't settled.", "These numbers aren't settled, and are only for information. With the Fermi level at the valence-band top, the formation energy came out at 3.40 eV at a charge of 0. A localised carrier's energy is from an orbital of the distorted cell without it, and moves with its band edge from r²SCAN to HSE06. Counted from the valence-band top, the runs put the level (+1/0) at 3.64 eV.", "N₂ and O₂ are taken as no richer than at 1000 K and 1 bar, and all else is at 0 K. With the Fermi level less than 0.24 eV above the valence-band top its energy is below zero, so it would form until it had pushed the Fermi level back. The supercell's shape and volume were held, and the strain around this S reaches its images, so the formation energies may be too high or too low.", "Only the nearest neighbours are listed, so longer bonds may be left out. HSE06 often makes so wide a gap too narrow, by a few tenths of an eV or, in the widest, by over 2 eV, so levels may lie further from one edge or both than is given, and one just inside the true gap may be missed. The edges' error also passes into the formation energies of charged states, and of those with a shallow or localised carrier."]}, "run_times": {"this_property": ["Our DFT code, r²SCAN single point (16 atoms, 48 k-points): 8 s on 4 vCPUs (AMD EPYC).", "Our DFT code, HSE06 single point with band energies (16 atoms, 24 k-points, bands at 4 k-points): 72 s on 16 vCPUs (AMD EPYC).", "Our DFT code, r²SCAN single point with band energies (16 atoms, 98 k-points, bands at 4 k-points): 15 s on 4 vCPUs (AMD EPYC).", "Our DFT code, r²SCAN DFPT Γ-point phonons, permittivity and Born charges with their ground state (16 atoms, 48 k-points, further k-points of its own for the field's response): 48 s on 16 vCPUs (AMD EPYC).", "pydefect, finite-size charge corrections, 18 runs: 2 to 4 s each on 4 vCPUs, summing to 52 s.", "Our DFT code, r²SCAN single point, 3 runs (80 atoms, 1 k-point): from 15 s to 67 s (charged cell) on 4 vCPUs (Intel Xeon), summing to 2.5 min.", "Our DFT code, r²SCAN single point with band energies (16 atoms, 98 k-points, bands at 15 k-points): 26 s on 4 vCPUs (Intel Xeon).", "Its runs, timed or not, include those on the perfect crystal, and any on an element, but not those behind its hull of competing phases."]}}